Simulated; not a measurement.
{"formula": "Au8Sn2Ge", "space_group": "C2/m", "property": "plasma frequency and Fermi velocity", "method": {"name": "r²SCAN", "program": "The DFT code and BoltzTraP2 26.3.1", "known_error": "In our tests on 28 metals, its plasma frequencies missed the measured ones by 13% in the median and were mostly too high, most of all in the magnets Fe and FeSn, at 1.7 and 2.6 times the measured."}, "notes": ["BoltzTraP2 interpolated the bands from 1876 irreducible k-points. The sums over the Fermi surface are at 300 K, without spin–orbit coupling. The plasma frequency is Drude's, unscreened. All electrons are taken to have one mean free path λ, which isn't calculated. Correlations that make electrons heavier are left out."], "caution": "The crystal's structure or ground state is in some doubt; see the notes after the results.", "values": {"plasma_frequency_eV": 5.33, "rms_fermi_velocity_1e5_m_per_s": 8.15, "resistivity_times_mean_free_path_1e-16_ohm_m2": 15.2, "lowest_plasma_frequency_eV": 4.62, "highest_plasma_frequency_eV": 6.2, "resistivity_times_mean_free_path_along_best_axis_1e-16_ohm_m2": 12.0, "resistivity_times_mean_free_path_along_worst_axis_1e-16_ohm_m2": 17.9}, "structure": {"cell": {"a": 20.042, "b": 5.514, "c": 4.151, "beta": 99.67}, "sites": [["Au", "4i", 0.0803, 0, 0.5714], ["Au", "4i", 0.4541, 0, 0.2222], ["Au", "8j", 0.1558, 0.247, 0.149], ["Sn", "4i", 0.2811, 0, 0.2989], ["Ge", "2a", 0, 0, 0]], "relaxed_in": "r²SCAN", "starting_structure": "a calculated one from the Alexandria database"}, "ground_state": {"method": "r²SCAN", "program": "dft", "energy_above_hull_meV_per_atom": 102, "magnetic_order": "none"}, "notes_on_the_results": {"notes": ["The plasma frequency is 6.20 eV at 4° from c, 5.03 at 4° from the normal to the bc plane and 4.62 along b, with a root mean square of 5.33. On their own k-mesh, these sums have 0.34 states per eV and atom at the Fermi level.", "The resistivity times λ is 12.0 × 10⁻¹⁶ Ω m² at 3° from c, 17.1 at 3° from the normal to the bc plane and 17.9 along b, with a harmonic mean of 15.2.", "The remaining notes are on the crystal's structure and ground state.", "The crystal's relaxation moved far from the starting structure."]}, "run_times": {"this_property": ["r²SCAN single point with band energies, 8 runs (11 atoms, 200 k-points): from 16 s (bands at 99 k-points) to 59 s (bands at 938 k-points) on 16 vCPUs (Intel Xeon), summing to 5.1 min.", "BoltzTraP2, band interpolation and Boltzmann transport, 4 runs (11 atoms, 6 bands): from 9 s (99 irreducible k-points) to 27 s (1,876 irreducible k-points) on 4 vCPUs (AMD EPYC), summing to 59 s.", "Together these used 86 vCPU-minutes."]}}